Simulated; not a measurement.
{"formula": "K2Zr(BO3)2", "space_group": "R-3m", "property": "relaxed structure and formation energy", "method": {"name": "r²SCAN", "program": "dft", "known_error": "On oxides and halides in our tests, it missed measured formation enthalpies by 0.07 eV per atom and volumes by 1% on average. Its competing phases and elements may have used any of our builds. Put on one zero, their energies agreed within 0.13 meV per atom in nine of ten, but about one magnetic run in fifty ended in another state."}, "notes": ["A learned potential took the relaxation's first steps, and DFT finished it. No distortion of lower symmetry was looked for, except any that an order of spins or orbitals brings, so the crystal may be unstable against one.", "The hull is built from a list of measured and predicted phases of these elements, in the same method. Most of those were relaxed by a learned potential and then loosely by DFT, which in a few left the potential's cell as it was.", "In our tests the cohesive energies of 22 transition metals missed by 0.4 eV per atom on average, and a compound carries its elements' errors in proportion.", "Our list of phases has no other structure of this formula, so none was compared.", "The gap in r²SCAN is typically 20 to 30% too narrow, by our tests."], "values": {"formation_energy_eV_per_atom": -2.847, "energy_above_hull_meV_per_atom": 0, "cohesive_energy_eV_per_atom": 6.19, "band_gap_eV": 4.14, "gap_is_direct": true, "least_direct_gap_eV": 4.14, "density_g_per_cm3": 3.37, "volume_Å3_per_atom": 12.85, "magnetic_order": "none", "dimensions_of_bonding": 3, "is_polar": false, "nearest_neighbours_Å": {"B–O": 1.38, "Zr–O": 2.09, "K–O": 2.8}, "neighbours": {"K": "9 O (6 at 2.80 and 3 at 2.95 Å)", "Zr": "6 O at 2.09 Å [ZrO₆ octahedron]", "B": "3 O at 1.38 Å", "O": "1 B at 1.38 Å, 1 Zr at 2.09 Å (B–O–Zr 143°) and 3 K (2 at 2.80 and 1 at 2.95 Å)"}, "shortest_distances_of_other_pairs_Å": {"K–B": 3.19, "K–K": 3.41, "K–Zr": 3.67}, "lowest_mixture_of_other_formulas": [{"formula": "KBO2", "space_group": "R-3c", "share_of_atoms": 0.727, "formation_energy_eV_per_atom": -2.467, "structure_is_from": "the Materials Project"}, {"formula": "ZrO2", "space_group": "P2_1/c", "share_of_atoms": 0.273, "formation_energy_eV_per_atom": -3.742, "structure_is_from": "the Materials Project"}], "energy_above_that_mixture_meV_per_atom": -33}, "measured": ["Measured at an unlisted temperature: a = 5.283 Å and c = 17.518 Å (Akella and Keszler, Inorganic Chemistry, 1994; COD 4331426). The relaxed volume is 0.2% larger. In the measured cell, the relaxed fractional coordinates put every atom within 0.02 Å of its measured place.", "Measured: volume 12.83 Å³/atom (diffraction)."], "structure": {"cell": {"a": 5.297, "c": 17.456}, "sites": [["K", "6c", 0, 0, 0.21], ["Zr", "3a", 0, 0, 0], ["B", "6c", 0, 0, 0.404], ["O", "18h", 0.15, 0.85, 0.5955]], "relaxed_in": "r²SCAN", "before_relaxation": {"source": "a measured one from the Crystallography Open Database", "space_group": "R-3m", "cell": {"a": 5.283, "c": 17.518}, "sites": [["K", "6c", 0, 0, 0.2096], ["Zr", "3a", 0, 0, 0], ["B", "6c", 0, 0, 0.4033], ["O", "18h", 0.1506, 0.8494, 0.5958]]}}, "notes_on_the_results": {"notes": ["Through its 6 O, Zr shares corners with 6 B. Through its 3 O, B shares corners with 3 Zr. That count leaves out K.", "The formation energy is relative to bcc K, ω-Zr (lower in r²SCAN than its usual form), α-rhombohedral B and O₂ molecules.", "The relaxed crystal is itself among the listed phases, one from the Materials Project, and the Materials Project or the COD lists a sample in its space group.", "No moments survive from a start with parallel spins.", "The band gap is direct, at Γ."]}, "run_times": {"relaxation_and_ground_state": ["r²SCAN single point, 2 runs (11 atoms): 7 s (108 k-points, spin-polarised) and 7 s (245 k-points) on 4 vCPUs (AMD EPYC).", "r²SCAN relaxation (11 atoms, 108 k-points, 6 steps): 6 s on 4 vCPUs (AMD EPYC).", "r²SCAN single point with band energies, 2 runs (11 atoms, 108 k-points): 5 s (bands at 13 k-points) and 10 s (bands at 60 k-points) on 4 vCPUs (AMD EPYC).", "Together these used 2.3 vCPU-minutes."]}}